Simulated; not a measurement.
{"material": "V₂C on GaP(110)", "family": "metallic compounds on III–V and II–VI semiconductors", "design": {"semiconductor": "GaP", "face": "(110)", "contact": "V2C"}, "name": "V₂C on GaP(110)", "semiconductor": "GaP", "semiconductor_face": "(110)", "contact": "V2C", "contact_structure": "relaxed from COD 1533881", "contact_space_group": "Pbcn", "spin": "none, so any magnetic order is left out", "terminating_element": null, "segregated_element": null, "method": "Periodic cells of alternating semiconductor and contact, each with two interfaces and its own orientation of the contact, which takes the strain. The learned potential PET-MAD chose each cell's endings and arrangement. Our DFT code then relaxed all but the semiconductor's middle in r²SCAN (PAW, 480 eV). A barrier joins r²SCAN's Fermi level to the bulk's HSE06 band edges through the electrostatic potential in that middle, with spin–orbit coupling in the valence edge. It and the interface energy are means of the cell's two interfaces. The interface energy is against the bulk semiconductor and the strained contact, whose strain energy is the learned potential's, at the chemical potentials given, which are in the middle of any range that is left free, and against the pure element for any added atoms. That with no reservoir has each cell at the potentials that favour it least, of those that the two crystals allow. A relaxation has settled once its forces are under 0.12 eV/Å and the next step promises under 0.03 eV, or once they are under 0.35 eV/Å and two steps have gained under 0.03 eV.", "check_against_measurements": {"summary": "This method failed its comparison with measurements on such contacts. Against 47 published barriers of cleanly laid contacts on III–V crystals, nearly all pure metals and two on an antimony-covered face, it was 0.30 eV off (root mean square), and 0.19 eV too low on average. The difference between two contacts on one crystal was 0.22 eV off, which is worse than the 0.17 eV of predicting none, though the difference between two semiconductors under one metal did beat that. These compounds, the ordered alloys and interface energies are unchecked. So these values are this method's, and aren't known to be a real contact's.", "properties": {}}, "notes": ["every interface is clean and at 0 K; the search lets the outer 3 to 4 Å of each crystal mix, which for a reactive metal can take up most or all of the contact, as that may be only 11 Å thick", "the search is short and can miss the lowest arrangement, and the barriers have no image lowering or band bending", "the k-mesh is shifted to leave out the zone's centre, so states at a band's very edge aren't sampled; a negative barrier means that the Fermi level lies in the band, and its size is rough", "VASP supplied the band edges' small steps from the k-mesh to the true extrema, and the spin–orbit shift"], "caution": "Some of these results are doubtful; see the notes after them.", "electron_barrier_eV": 1.15, "hole_barrier_eV": 1.08, "hse06_band_gap_eV": 2.23, "interface_energy_J_per_m2": 1.43, "interface_energy_with_no_reservoir_J_per_m2": 2.11, "values_are": "means over the cells", "cells_without_a_result": 0, "barrier_standard_error_eV": 0.1, "barrier_standard_error_is": "from the 0.14 eV by which such a contact's cells usually scatter", "chemical_potentials_against_the_elements_eV": {"Ga": -0.53, "P": -0.53, "V": -0.45, "C": -0.9}, "cells": [{"contact_face": "(100)", "contact_strains_percent": [2.7, -5.0], "area_angstrom2": 84.0, "formula": "C30Ga60P62V72", "electron_barrier_eV": 1.11, "hole_barrier_eV": 1.13, "interface_energy_J_per_m2": 1.34, "k_mesh": [6, 2, 1], "largest_force_eV_per_angstrom": 0.051, "relaxation_settled": true, "thickest_mixed_layer_angstrom": 0.0, "contact_atoms": 102, "contact_atoms_over_3.6_angstrom_from_the_semiconductors": 66, "structure_from_the_learned_potential": {"lattice_angstrom": [[0.0, 5.45, 0.0], [-15.415, 0.0, 0.0], [4.929, -2.709, 42.74]], "species": ["V", "V", "V", "V", "V", "V", "V", "V", "V", "V", "V", "V", "C", "C", "C", "C", "C", "C", "V", "V", "V", "V", "V", "V", "V", "V", "V", "V", "V", "V", "P", "P", "P", "Ga", "P", "P", "Ga", "Ga", "Ga", "Ga", "P", "P", "Ga", "Ga", "Ga", "P", "P", "P", "P", "P", "Ga", "P", "Ga", "Ga", "Ga", "Ga", "Ga", "Ga", "Ga", "P", "P", "P", "P", "Ga", "P", "Ga", "P", "Ga", "P", "Ga", "P", "Ga", "P", "Ga", "P", "Ga", "P", "Ga", "P", "Ga", "P", "Ga", "P", "Ga", "P", "Ga", "P", "Ga", "P", "Ga", "P", "Ga", "P", "Ga", "P", "Ga", "P", "Ga", "P", "Ga", "P", "Ga", "P", "Ga", "P", "Ga", "P", "Ga", "P", "Ga", "P", "Ga", "P", "Ga", "P", "Ga", "P", "Ga", "P", "P", "P", "P", "P", "Ga", "Ga", "Ga", "Ga", "Ga", "Ga", "Ga", "Ga", "P", "P", "P", "P", "Ga", "P", "P", "Ga", "P", "P", "Ga", "Ga", "Ga", "Ga", "Ga", "P", "P", "Ga", "P", "P", "P", "V", "V", "V", "V", "V", "V", "V", "V", "V", "V", "V", "V", "C", "C", "C", "C", "C", "C", "V", "V", "V", "V", "V", "V", "V", "V", "V", "V", "V", "V", "C", "C", "C", "C", "C", "C", "V", "V", "V", "V", "V", "V", "V", "V", "V", "V", "V", "V", "C", "C", "C", "C", "C", "C", "V", "V", "V", "V", "V", "V", "V", "V", "V", "V", "V", "V", "C", "C", "C", "C", "C", "C"], "cartesian_positions_angstrom": [[-3.334, 4.043, -18.025], [-0.781, 2.674, -17.96], [-13.627, 4.142, -17.933], [-5.901, 5.498, -17.954], [-8.496, 4.036, -17.904], [-11.086, 2.737, -17.879], [-8.471, 1.315, -17.872], [-5.89, 2.802, -17.886], [-11.056, 5.482, -17.835], [-3.31, 1.331, -17.853], [-13.619, 1.414, -17.793], [-0.729, 5.403, -17.807], [-7.559, 5.38, -16.775], [-2.464, 5.311, -16.792], [-10.115, 1.401, -16.742], [-4.991, 1.382, -16.769], [-12.697, 5.478, -16.665], [-15.35, 1.408, -16.656], [-4.283, 5.134, -15.884], [-12.22, 3.772, -15.761], [-14.784, 3.067, -15.69], [-6.659, 1.346, -15.704], [-9.196, 5.486, -15.573], [-6.733, 4.021, -15.542], [-1.835, 3.844, -15.559], [-9.376, 2.831, -15.497], [-14.309, 5.688, -15.504], [-1.606, 1.064, -15.489], [-11.653, 1.242, -15.424], [-4.135, 2.542, -15.361], [-13.406, 2.071, -14.072], [-5.648, 5.613, -13.93], [-5.849, 2.492, -13.796], [-10.997, 4.702, -13.764], [-2.288, 2.319, -13.721], [-9.824, 1.466, -13.655], [-0.362, 4.816, -13.696], [-3.192, 4.943, -13.63], [-8.124, 4.497, -13.527], [-13.462, 2.724, -11.768], [-11.492, 4.021, -11.58], [0.013, 4.068, -11.528], [-9.675, 2.532, -11.463], [-5.744, 2.911, -11.477], [-1.94, 2.775, -11.411], [-3.763, 4.216, -11.428], [-7.81, 3.997, -11.336], [-13.456, 1.369, -9.772], [-5.775, 1.388, -9.664], [-1.883, 1.353, -9.588], [-11.577, 5.399, -9.643], [-9.672, 1.289, -9.533], [-15.367, 5.463, -9.637], [-7.721, 5.488, -9.537], [-3.833, 5.531, -9.531], [-13.484, 2.689, -7.771], [-5.774, 2.729, -7.704], [-9.646, 2.743, -7.674], [-1.897, 2.754, -7.69], [-15.381, 4.094, -7.719], [-11.584, 4.069, -7.71], [-3.847, 4.089, -7.681], [-7.698, 4.082, -7.664], [-11.573, -0.001, -5.779], [-13.488, 1.367, -5.808], [-7.703, 0.012, -5.755], [-9.64, 1.357, -5.774], [-3.846, 0.008, -5.762], [-5.774, 1.364, -5.786], [0.014, -0.002, -5.778], [-1.915, 1.364, -5.785], [-9.634, 2.725, -3.854], [-11.561, 4.088, -3.854], [-5.781, 2.725, -3.854], [-7.708, 4.088, -3.854], [-1.927, 2.725, -3.854], [-3.854, 4.088, -3.854], [-13.488, 2.725, -3.854], [0.0, 4.088, -3.854], [-7.708, 0.0, -1.927], [-9.634, 1.362, -1.927], [-3.854, 0.0, -1.927], [-5.781, 1.362, -1.927], [0.0, 0.0, -1.927], [-1.927, 1.362, -1.927], [-11.561, 0.0, -1.927], [-13.488, 1.362, -1.927], [-5.781, 2.725, 0.0], [-7.708, 4.088, 0.0], [-1.927, 2.725, 0.0], [-3.854, 4.088, 0.0], [-13.488, 2.725, 0.0], [0.0, 4.088, 0.0], [-9.634, 2.725, 0.0], [-11.561, 4.088, 0.0], [-3.854, 0.0, 1.927], [-5.781, 1.362, 1.927], [0.0, 0.0, 1.927], [-1.927, 1.362, 1.927], [-11.561, 0.0, 1.927], [-13.488, 1.362, 1.927], [-7.708, 0.0, 1.927], [-9.634, 1.362, 1.927], [-1.927, 2.725, 3.854], [-3.854, 4.088, 3.854], [-13.488, 2.725, 3.854], [0.0, 4.088, 3.854], [-9.634, 2.725, 3.854], [-11.561, 4.088, 3.854], [-5.781, 2.725, 3.854], [-7.708, 4.088, 3.854], [0.002, 0.005, 5.764], [-1.93, 1.353, 5.778], [-11.56, -0.002, 5.777], [-13.485, 1.364, 5.789], [-7.72, -0.001, 5.773], [-9.642, 1.363, 5.799], [-3.859, -0.003, 5.773], [-5.788, 1.35, 5.773], [-0.009, 4.084, 7.684], [-3.86, 4.056, 7.689], [-7.726, 4.066, 7.692], [-11.556, 4.098, 7.719], [-13.485, 2.745, 7.702], [-1.935, 2.715, 7.692], [-5.796, 2.707, 7.692], [-9.64, 2.715, 7.738], [-0.014, 5.488, 9.56], [-11.533, 5.525, 9.594], [-3.87, 5.398, 9.611], [-7.754, 5.401, 9.618], [-5.812, 1.242, 9.559], [-1.955, 1.343, 9.623], [-13.49, 1.374, 9.63], [-9.622, 1.404, 9.721], [-13.446, 2.879, 11.409], [-15.414, 4.143, 11.464], [-3.929, 3.941, 11.484], [-5.798, 2.521, 11.463], [-11.549, 4.231, 11.526], [-7.676, 3.973, 11.512], [-1.89, 2.699, 11.541], [-9.692, 2.748, 11.71], [-14.936, 5.134, 13.551], [-4.645, 4.542, 13.623], [-7.434, 4.774, 13.664], [-5.4, 1.607, 13.661], [-1.764, 1.61, 13.691], [-12.055, 4.888, 13.763], [-13.281, 2.625, 13.761], [-9.71, 2.084, 14.008], [-2.14, 4.88, 14.084], [-3.535, 1.471, 15.278], [-11.417, 2.802, 15.48], [-1.145, 2.998, 15.496], [-13.675, 1.218, 15.487], [-6.074, 2.901, 15.518], [-5.99, 5.592, 15.543], [-8.796, 3.849, 15.547], [-13.853, 4.062, 15.602], [-8.406, 1.045, 15.629], [-10.863, 0.289, 15.785], [-0.726, 0.356, 15.774], [-3.538, 4.379, 15.881], [-7.769, 2.636, 16.67], [-2.733, 2.714, 16.674], [-10.408, 4.037, 16.704], [-0.133, 4.149, 16.744], [-12.991, 2.653, 16.755], [-5.291, 4.188, 16.813], [-14.705, 2.665, 17.756], [-9.499, 2.632, 17.805], [-4.393, 2.732, 17.837], [-6.988, 4.08, 17.834], [-12.072, 4.025, 17.855], [-1.818, 1.326, 17.855], [-1.819, 4.036, 17.915], [-12.036, 1.319, 17.904], [-6.924, 1.358, 17.955], [-9.498, 5.365, 17.966], [-14.64, 5.423, 17.965], [-4.368, 5.484, 18.004], [-2.678, 5.426, 19.09], [-7.796, 5.408, 19.094], [-12.936, 5.4, 19.05], [-5.25, 1.428, 19.099], [-10.37, 1.354, 19.071], [-0.129, 1.386, 19.045], [-6.139, 5.498, 20.239], [-11.285, 5.472, 20.21], [-1.013, 5.498, 20.202], [-3.571, 1.348, 20.227], [-8.707, 1.318, 20.218], [-13.848, 1.326, 20.179], [-3.589, 4.063, 20.248], [-8.705, 4.03, 20.232], [-13.851, 4.035, 20.196], [-6.148, 2.782, 20.249], [-11.268, 2.761, 20.189], [-1.018, 2.766, 20.196], [-5.252, 4.127, 21.409], [-10.376, 4.108, 21.366], [-0.108, 4.107, 21.342], [-2.674, 2.709, 21.381], [-7.813, 2.692, 21.395], [-12.938, 2.68, 21.336], [-4.341, 2.77, 22.548], [-9.487, 2.768, 22.527], [-14.612, 2.75, 22.478], [-1.763, 4.058, 22.52], [-6.92, 4.046, 22.561], [-12.045, 4.021, 22.499], [-1.778, 1.317, 22.514], [-6.902, 1.334, 22.556], [-12.049, 1.308, 22.504], [-4.341, 5.495, 22.557], [-9.477, 5.481, 22.542], [-14.622, 5.469, 22.49], [-2.65, 5.424, 23.702], [-7.82, 5.446, 23.692], [-12.948, 5.381, 23.63], [-5.243, 1.4, 23.717], [-10.395, 1.386, 23.66], [-0.102, 1.392, 23.622]]}, "structure_relaxed_in_r2scan": {"lattice_angstrom": [[0.0, 5.45, 0.0], [-15.415, 0.0, 0.0], [4.898, -2.664, 42.691]], "species": ["V", "V", "V", "V", "V", "V", "V", "V", "V", "V", "V", "V", "C", "C", "C", "C", "C", "C", "V", "V", "V", "V", "V", "V", "V", "V", "V", "V", "V", "V", "P", "P", "P", "Ga", "P", "P", "Ga", "Ga", "Ga", "Ga", "P", "P", "Ga", "Ga", "Ga", "P", "P", "P", "P", "P", "Ga", "P", "Ga", "Ga", "Ga", "Ga", "Ga", "Ga", "Ga", "P", "P", "P", "P", "Ga", "P", "Ga", "P", "Ga", "P", "Ga", "P", "Ga", "P", "Ga", "P", "Ga", "P", "Ga", "P", "Ga", "P", "Ga", "P", "Ga", "P", "Ga", "P", "Ga", "P", "Ga", "P", "Ga", "P", "Ga", "P", "Ga", "P", "Ga", "P", "Ga", "P", "Ga", "P", "Ga", "P", "Ga", "P", "Ga", "P", "Ga", "P", "Ga", "P", "Ga", "P", "Ga", "P", "Ga", "P", "P", "P", "P", "P", "Ga", "Ga", "Ga", "Ga", "Ga", "Ga", "Ga", "Ga", "P", "P", "P", "P", "Ga", "P", "P", "Ga", "P", "P", "Ga", "Ga", "Ga", "Ga", "Ga", "P", "P", "Ga", "P", "P", "P", "V", "V", "V", "V", "V", "V", "V", "V", "V", "V", "V", "V", "C", "C", "C", "C", "C", "C", "V", "V", "V", "V", "V", "V", "V", "V", "V", "V", "V", "V", "C", "C", "C", "C", "C", "C", "V", "V", "V", "V", "V", "V", "V", "V", "V", "V", "V", "V", "C", "C", "C", "C", "C", "C", "V", "V", "V", "V", "V", "V", "V", "V", "V", "V", "V", "V", "C", "C", "C", "C", "C", "C"], "cartesian_positions_angstrom": [[-3.314, 4.016, -18.003], [-0.744, 2.621, -17.962], [-13.594, 4.138, -17.926], [-5.874, 5.496, -17.981], [-8.466, 4.027, -17.878], [-11.068, 2.687, -17.886], [-8.462, 1.302, -17.902], [-5.873, 2.787, -17.872], [-11.02, 5.429, -17.823], [-3.26, 1.298, -17.846], [-13.59, 1.396, -17.766], [-0.688, 5.328, -17.765], [-7.533, 5.402, -16.782], [-2.451, 5.291, -16.755], [-10.091, 1.362, -16.74], [-4.95, 1.373, -16.782], [-12.65, 5.449, -16.656], [-15.313, 1.37, -16.625], [-4.311, 5.111, -15.894], [-12.255, 3.702, -15.801], [-14.776, 3.047, -15.685], [-6.65, 1.4, -15.744], [-9.168, 5.437, -15.589], [-6.694, 4.055, -15.54], [-1.843, 3.767, -15.598], [-9.341, 2.84, -15.544], [-14.262, 5.628, -15.493], [-1.569, 1.086, -15.518], [-11.631, 1.228, -15.431], [-4.123, 2.575, -15.391], [-13.386, 2.053, -14.066], [-5.663, 5.665, -13.91], [-5.844, 2.546, -13.81], [-11.019, 4.633, -13.817], [-2.334, 2.269, -13.728], [-9.793, 1.428, -13.667], [-0.404, 4.86, -13.719], [-3.172, 4.949, -13.633], [-8.13, 4.641, -13.502], [-13.491, 2.724, -11.77], [-11.509, 4.009, -11.606], [-0.016, 4.077, -11.554], [-9.7, 2.522, -11.485], [-5.761, 2.923, -11.49], [-1.952, 2.762, -11.433], [-3.777, 4.222, -11.448], [-7.841, 3.992, -11.34], [-13.479, 1.367, -9.771], [-5.796, 1.4, -9.666], [-1.902, 1.357, -9.586], [-11.595, 5.395, -9.68], [-9.687, 1.288, -9.538], [-15.392, 5.456, -9.66], [-7.737, 5.485, -9.552], [-3.853, 5.537, -9.554], [-13.496, 2.687, -7.777], [-5.789, 2.735, -7.708], [-9.663, 2.746, -7.688], [-1.911, 2.759, -7.697], [-15.393, 4.098, -7.724], [-11.6, 4.076, -7.723], [-3.862, 4.098, -7.692], [-7.713, 4.088, -7.666], [-11.58, -0.005, -5.791], [-13.493, 1.369, -5.804], [-7.713, 0.012, -5.761], [-9.648, 1.362, -5.776], [-3.853, 0.007, -5.77], [-5.782, 1.365, -5.784], [0.009, -0.002, -5.786], [-1.922, 1.368, -5.784], [-9.634, 2.725, -3.854], [-11.561, 4.088, -3.854], [-5.781, 2.725, -3.854], [-7.708, 4.088, -3.854], [-1.927, 2.725, -3.854], [-3.854, 4.088, -3.854], [-13.488, 2.725, -3.854], [0.0, 4.088, -3.854], [-7.708, 0.0, -1.927], [-9.634, 1.362, -1.927], [-3.854, 0.0, -1.927], [-5.781, 1.362, -1.927], [0.0, 0.0, -1.927], [-1.927, 1.362, -1.927], [-11.561, 0.0, -1.927], [-13.488, 1.362, -1.927], [-5.781, 2.725, 0.0], [-7.708, 4.088, 0.0], [-1.927, 2.725, 0.0], [-3.854, 4.088, 0.0], [-13.488, 2.725, 0.0], [0.0, 4.088, 0.0], [-9.634, 2.725, 0.0], [-11.561, 4.088, 0.0], [-3.854, 0.0, 1.927], [-5.781, 1.362, 1.927], [0.0, 0.0, 1.927], [-1.927, 1.362, 1.927], [-11.561, 0.0, 1.927], [-13.488, 1.362, 1.927], [-7.708, 0.0, 1.927], [-9.634, 1.362, 1.927], [-1.927, 2.725, 3.854], [-3.854, 4.088, 3.854], [-13.488, 2.725, 3.854], [0.0, 4.088, 3.854], [-9.634, 2.725, 3.854], [-11.561, 4.088, 3.854], [-5.781, 2.725, 3.854], [-7.708, 4.088, 3.854], [0.0, 0.004, 5.773], [-1.93, 1.357, 5.78], [-11.559, -0.002, 5.783], [-13.485, 1.368, 5.789], [-7.716, -0.004, 5.784], [-9.639, 1.364, 5.795], [-3.858, -0.006, 5.784], [-5.786, 1.355, 5.773], [-0.009, 4.091, 7.695], [-3.86, 4.063, 7.705], [-7.724, 4.068, 7.704], [-11.55, 4.105, 7.725], [-13.482, 2.752, 7.708], [-1.937, 2.717, 7.705], [-5.794, 2.706, 7.702], [-9.637, 2.715, 7.738], [-0.01, 5.504, 9.577], [-11.525, 5.523, 9.618], [-3.86, 5.399, 9.646], [-7.756, 5.391, 9.649], [-5.812, 1.235, 9.556], [-1.953, 1.359, 9.642], [-13.481, 1.38, 9.628], [-9.615, 1.407, 9.715], [-13.439, 2.88, 11.422], [-15.403, 4.16, 11.475], [-3.949, 3.931, 11.506], [-5.823, 2.51, 11.47], [-11.538, 4.234, 11.551], [-7.681, 3.982, 11.553], [-1.892, 2.72, 11.578], [-9.689, 2.73, 11.728], [-14.88, 5.132, 13.548], [-4.603, 4.525, 13.677], [-7.319, 4.796, 13.688], [-5.446, 1.622, 13.671], [-1.736, 1.598, 13.699], [-12.025, 4.912, 13.786], [-13.279, 2.579, 13.764], [-9.72, 2.014, 14.017], [-2.104, 4.835, 14.044], [-3.547, 1.486, 15.31], [-11.425, 2.819, 15.457], [-1.142, 2.949, 15.526], [-13.67, 1.181, 15.529], [-6.053, 2.929, 15.526], [-5.946, 5.664, 15.612], [-8.814, 3.878, 15.526], [-13.863, 4.059, 15.588], [-8.336, 1.026, 15.634], [-10.793, 0.355, 15.773], [-0.734, 0.33, 15.773], [-3.469, 4.471, 15.927], [-7.764, 2.667, 16.627], [-2.726, 2.747, 16.69], [-10.421, 4.066, 16.672], [-0.124, 4.134, 16.742], [-12.982, 2.676, 16.739], [-5.275, 4.204, 16.804], [-14.678, 2.685, 17.791], [-9.487, 2.657, 17.778], [-4.398, 2.749, 17.819], [-6.994, 4.143, 17.8], [-12.074, 4.07, 17.832], [-1.818, 1.327, 17.844], [-1.805, 4.052, 17.937], [-12.028, 1.361, 17.9], [-6.931, 1.412, 17.96], [-9.502, 5.373, 17.942], [-14.627, 5.431, 17.929], [-4.364, 5.49, 18.01], [-2.676, 5.454, 19.091], [-7.8, 5.457, 19.08], [-12.937, 5.442, 19.035], [-5.255, 1.443, 19.097], [-10.37, 1.366, 19.051], [-0.14, 1.377, 19.027], [-6.152, 5.517, 20.236], [-11.292, 5.486, 20.199], [-1.016, 5.514, 20.211], [-3.583, 1.378, 20.222], [-8.728, 1.341, 20.211], [-13.866, 1.342, 20.161], [-3.6, 4.099, 20.227], [-8.718, 4.062, 20.196], [-13.861, 4.061, 20.162], [-6.163, 2.802, 20.23], [-11.279, 2.77, 20.157], [-1.035, 2.774, 20.172], [-5.25, 4.128, 21.39], [-10.373, 4.102, 21.338], [-0.104, 4.097, 21.314], [-2.676, 2.756, 21.36], [-7.814, 2.736, 21.367], [-12.937, 2.713, 21.302], [-4.327, 2.779, 22.534], [-9.468, 2.78, 22.512], [-14.591, 2.752, 22.448], [-1.744, 4.09, 22.495], [-6.906, 4.075, 22.542], [-12.028, 4.04, 22.469], [-1.763, 1.348, 22.465], [-6.888, 1.362, 22.512], [-12.037, 1.325, 22.461], [-4.322, 5.505, 22.519], [-9.463, 5.502, 22.49], [-14.602, 5.468, 22.454], [-2.641, 5.474, 23.656], [-7.819, 5.481, 23.648], [-12.941, 5.41, 23.593], [-5.238, 1.39, 23.676], [-10.394, 1.381, 23.623], [-0.093, 1.398, 23.584]]}}, {"contact_face": "(001)", "contact_strains_percent": [6.8, -5.0], "area_angstrom2": 105.0, "formula": "C48Ga61P67V111", "electron_barrier_eV": 1.2, "hole_barrier_eV": 1.04, "interface_energy_J_per_m2": 1.52, "k_mesh": [6, 2, 1], "largest_force_eV_per_angstrom": 0.065, "relaxation_settled": true, "thickest_mixed_layer_angstrom": 0.3, "contact_atoms": 159, "contact_atoms_over_3.6_angstrom_from_the_semiconductors": 105, "structure_from_the_learned_potential": {"lattice_angstrom": [[0.0, 5.45, 0.0], [-19.269, 0.0, 0.0], [-6.577, 1.332, 41.249]], "species": ["V", "V", "V", "V", "V", "V", "V", "V", "V", "V", "V", "V", "V", "V", "V", "V", "C", "C", "C", "C", "C", "C", "C", "C", "V", "V", "V", "V", "V", "V", "V", "V", "V", "V", "V", "V", "V", "V", "V", "V", "P", "P", "P", "Ga", "Ga", "Ga", "P", "P", "P", "P", "Ga", "Ga", "P", "P", "P", "P", "Ga", "Ga", "P", "Ga", "Ga", "Ga", "Ga", "Ga", "Ga", "Ga", "Ga", "P", "P", "P", "P", "P", "Ga", "P", "Ga", "P", "Ga", "P", "Ga", "P", "Ga", "P", "Ga", "P", "Ga", "P", "Ga", "P", "Ga", "P", "Ga", "P", "Ga", "P", "Ga", "P", "Ga", "P", "Ga", "P", "Ga", "P", "Ga", "P", "Ga", "P", "Ga", "P", "Ga", "P", "Ga", "P", "Ga", "P", "Ga", "P", "Ga", "P", "Ga", "P", "Ga", "P", "Ga", "P", "Ga", "P", "Ga", "P", "Ga", "P", "Ga", "P", "Ga", "P", "Ga", "P", "Ga", "P", "Ga", "P", "Ga", "P", "P", "P", "P", "P", "P", "Ga", "Ga", "Ga", "Ga", "Ga", "Ga", "Ga", "Ga", "Ga", "P", "Ga", "P", "P", "P", "P", "P", "P", "P", "P", "P", "V", "V", "V", "V", "V", "V", "V", "Ga", "V", "V", "V", "V", "V", "V", "V", "V", "C", "C", "C", "C", "C", "C", "C", "C", "V", "V", "V", "V", "V", "V", "V", "V", "V", "V", "V", "V", "V", "V", "V", "V", "C", "C", "C", "C", "C", "C", "C", "C", "V", "V", "V", "V", "V", "V", "V", "V", "V", "V", "V", "V", "V", "V", "V", "V", "C", "C", "C", "C", "C", "C", "C", "C", "V", "V", "V", "V", "V", "V", "V", "V", "V", "V", "V", "V", "V", "V", "V", "V", "C", "C", "C", "C", "C", "C", "C", "C", "V", "V", "V", "V", "V", "V", "V", "V", "V", "V", "V", "V", "V", "V", "V", "V", "C", "C", "C", "C", "C", "C", "C", "C"], "cartesian_positions_angstrom": [[-16.773, 3.307, -16.765], [-7.235, 0.623, -16.731], [-7.05, 3.328, -16.74], [-2.264, 3.284, -16.782], [-2.357, 0.551, -16.77], [-11.877, 3.396, -16.699], [-12.103, 0.673, -16.689], [-16.871, 0.567, -16.727], [-19.182, 4.671, -15.989], [-0.027, 1.95, -15.957], [-14.557, 1.982, -15.895], [-14.288, 4.662, -15.866], [-4.597, 4.61, -15.957], [-4.842, 1.86, -15.933], [-9.716, 1.887, -15.826], [-9.376, 4.661, -15.833], [-5.864, 3.347, -15.096], [-3.49, 0.547, -15.108], [-15.695, 3.464, -15.067], [-18.102, 0.554, -15.063], [-1.131, 3.412, -15.069], [-13.245, 0.725, -15.002], [-10.764, 3.454, -15.013], [-8.308, 0.688, -14.981], [-17.008, 2.076, -14.47], [-2.462, 2.089, -14.479], [-6.795, 4.964, -14.381], [-12.337, 2.404, -14.289], [-11.629, 5.151, -14.268], [-7.207, 2.184, -14.231], [-2.312, 4.726, -14.09], [-16.892, 4.772, -14.078], [-14.579, 0.495, -13.466], [-9.504, 3.24, -13.488], [-4.587, 0.733, -13.494], [-0.009, 0.664, -13.425], [-4.714, 3.3, -13.435], [-0.042, 3.196, -13.379], [-14.897, 3.038, -13.299], [-9.031, 5.711, -13.178], [-10.931, 1.517, -12.612], [-13.042, 4.242, -12.654], [-7.423, 3.93, -12.361], [-2.135, 1.928, -12.082], [-17.152, 1.989, -12.061], [-6.299, 1.832, -11.878], [-1.291, 4.601, -11.9], [-3.659, 4.694, -11.893], [-18.092, 4.659, -11.9], [-15.809, 4.597, -11.791], [-13.216, 1.868, -11.726], [-10.844, 4.341, -11.579], [-9.632, 1.467, -9.681], [-5.843, 1.291, -9.647], [-1.952, 1.471, -9.704], [-17.314, 1.506, -9.687], [-19.251, 5.554, -9.714], [-3.823, 5.511, -9.637], [-13.37, 1.248, -9.52], [-15.438, 5.55, -9.582], [-11.4, 5.39, -9.436], [-7.826, 5.622, -9.249], [-5.773, 2.734, -7.732], [-1.921, 2.796, -7.752], [-9.629, 2.626, -7.648], [-17.34, 2.807, -7.726], [-13.467, 2.738, -7.686], [-0.0, 4.152, -7.783], [-3.866, 4.104, -7.752], [-15.393, 4.103, -7.726], [-7.722, 4.013, -7.628], [-11.518, 4.02, -7.591], [-11.565, -0.003, -5.74], [-13.494, 1.357, -5.775], [-7.689, 0.001, -5.738], [-9.624, 1.317, -5.721], [-3.841, 0.004, -5.789], [-5.766, 1.366, -5.801], [-0.001, 0.018, -5.798], [-1.925, 1.392, -5.826], [-15.42, 0.009, -5.778], [-17.345, 1.388, -5.817], [-9.634, 2.725, -3.854], [-11.561, 4.088, -3.854], [-5.781, 2.725, -3.854], [-7.708, 4.088, -3.854], [-1.927, 2.725, -3.854], [-3.854, 4.088, -3.854], [-17.342, 2.725, -3.854], [0.0, 4.088, -3.854], [-13.488, 2.725, -3.854], [-15.415, 4.088, -3.854], [-7.708, 0.0, -1.927], [-9.634, 1.362, -1.927], [-3.854, 0.0, -1.927], [-5.781, 1.362, -1.927], [-19.269, 0.0, -1.927], [-1.927, 1.362, -1.927], [-15.415, 0.0, -1.927], [-17.342, 1.362, -1.927], [-11.561, 0.0, -1.927], [-13.488, 1.362, -1.927], [-5.781, 2.725, 0.0], [-7.708, 4.088, 0.0], [-1.927, 2.725, 0.0], [-3.854, 4.088, 0.0], [-17.342, 2.725, 0.0], [0.0, 4.088, 0.0], [-13.488, 2.725, 0.0], [-15.415, 4.088, 0.0], [-9.634, 2.725, 0.0], [-11.561, 4.088, 0.0], [-3.854, 0.0, 1.927], [-5.781, 1.362, 1.927], [-19.269, 0.0, 1.927], [-1.927, 1.362, 1.927], [-15.415, 0.0, 1.927], [-17.342, 1.362, 1.927], [-11.561, 0.0, 1.927], [-13.488, 1.362, 1.927], [-7.708, 0.0, 1.927], [-9.634, 1.362, 1.927], [-1.927, 2.725, 3.854], [-3.854, 4.088, 3.854], [-17.342, 2.725, 3.854], [0.0, 4.088, 3.854], [-13.488, 2.725, 3.854], [-15.415, 4.088, 3.854], [-9.634, 2.725, 3.854], [-11.561, 4.088, 3.854], [-5.781, 2.725, 3.854], [-7.708, 4.088, 3.854], [-0.011, -0.011, 5.816], [-1.953, 1.343, 5.91], [-15.412, 0.03, 5.747], [-17.348, 1.366, 5.856], [-11.54, 0.037, 5.746], [-13.474, 1.404, 5.819], [-7.695, 0.026, 5.693], [-9.62, 1.399, 5.784], [-3.891, -0.043, 5.789], [-5.771, 1.334, 5.708], [-7.615, 4.131, 7.572], [-15.433, 4.117, 7.655], [-4.01, 3.982, 7.683], [-11.503, 4.192, 7.709], [-0.033, 3.977, 7.74], [-9.573, 2.879, 7.646], [-13.479, 2.835, 7.739], [-5.905, 2.512, 7.737], [-2.069, 2.702, 7.912], [-17.332, 2.67, 7.869], [-7.017, 0.467, 8.998], [-11.204, 0.405, 9.353], [-15.329, 5.562, 9.472], [-4.66, 5.018, 9.694], [-8.984, 1.654, 9.597], [-18.915, 5.015, 9.732], [-13.302, 1.564, 9.727], [-17.175, 1.458, 9.968], [-2.523, 2.105, 10.285], [-1.875, 5.523, 10.778], [-5.75, 2.566, 11.106], [-15.224, 3.897, 11.197], [-7.511, 5.179, 11.292], [-10.779, 2.575, 11.439], [-11.941, 5.087, 11.473], [-8.497, 3.108, 11.656], [-3.717, 3.574, 11.74], [-9.663, 0.517, 11.741], [-13.096, 3.101, 11.733], [-4.11, 0.835, 11.826], [-14.073, 0.428, 11.87], [-18.6, 0.614, 11.929], [-18.794, 3.363, 11.953], [-16.279, 2.116, 12.466], [-1.616, 1.927, 12.583], [-16.576, 4.882, 12.799], [-6.806, 1.374, 12.85], [-6.086, 4.181, 12.876], [-1.623, 4.697, 12.928], [-11.785, 1.304, 13.164], [-10.895, 4.023, 13.254], [-15.166, 0.606, 13.504], [-2.807, 3.202, 13.517], [-5.174, 0.437, 13.504], [-7.663, 3.056, 13.513], [-17.35, 3.26, 13.621], [-0.439, 0.627, 13.626], [-12.64, 3.099, 13.67], [-10.079, 0.356, 13.682], [-8.486, 4.751, 14.188], [-9.212, 2.017, 14.303], [-13.658, 4.689, 14.351], [-14.024, 1.922, 14.411], [-4.139, 1.949, 14.369], [-3.884, 4.651, 14.401], [-18.546, 4.628, 14.502], [-18.52, 1.897, 14.515], [-16.165, 3.382, 15.254], [-16.218, 0.631, 15.23], [-1.675, 3.307, 15.237], [-1.647, 0.622, 15.263], [-6.586, 3.128, 15.239], [-6.289, 0.408, 15.242], [-11.164, 0.323, 15.39], [-11.599, 3.035, 15.407], [-10.12, 1.919, 16.115], [-15.02, 1.969, 16.135], [-0.456, 1.975, 16.14], [-5.246, 1.926, 16.072], [-12.609, 4.64, 16.117], [-17.369, 4.701, 16.146], [-2.835, 4.682, 16.118], [-7.667, 4.66, 16.041], [-8.9, 3.339, 16.906], [-13.769, 3.312, 17.01], [-18.517, 3.315, 17.027], [-4.047, 3.309, 16.946], [-8.891, 0.596, 16.94], [-13.792, 0.6, 16.954], [-18.594, 0.587, 17.034], [-4.091, 0.58, 16.966], [-11.312, 1.839, 17.787], [-16.146, 1.868, 17.786], [-1.651, 1.881, 17.77], [-6.467, 1.85, 17.715], [-11.365, 4.57, 17.777], [-16.183, 4.603, 17.786], [-1.696, 4.596, 17.771], [-6.508, 4.568, 17.717], [-12.566, 3.197, 18.632], [-17.354, 3.23, 18.669], [-2.893, 3.226, 18.617], [-7.725, 3.199, 18.558], [-10.086, 0.469, 18.592], [-14.942, 0.5, 18.631], [-0.488, 0.505, 18.666], [-5.281, 0.48, 18.594], [-8.858, 4.593, 19.455], [-13.7, 4.611, 19.507], [-18.514, 4.615, 19.542], [-4.047, 4.606, 19.489], [-8.954, 1.876, 19.469], [-13.796, 1.879, 19.517], [-18.592, 1.888, 19.543], [-4.13, 1.878, 19.479], [-11.38, 3.279, 20.265], [-16.192, 3.299, 20.311], [-1.731, 3.3, 20.281], [-6.549, 3.281, 20.221], [-11.269, 0.548, 20.255], [-16.108, 0.569, 20.298], [-1.655, 0.581, 20.297], [-6.458, 0.562, 20.232], [-10.123, 1.946, 21.12], [-14.962, 1.955, 21.179], [-0.498, 1.973, 21.181], [-5.305, 1.956, 21.111], [-12.524, 4.684, 21.142], [-17.34, 4.696, 21.194], [-2.886, 4.683, 21.154], [-7.696, 4.672, 21.102], [-8.886, 3.299, 21.967], [-13.715, 3.313, 22.012], [-18.532, 3.328, 22.055], [-4.08, 3.309, 21.995], [-8.933, 0.574, 21.973], [-13.76, 0.584, 22.022], [-18.582, 0.602, 22.056], [-4.132, 0.585, 22.0], [-11.295, 1.847, 22.774], [-16.128, 1.866, 22.849], [-1.683, 1.875, 22.814], [-6.483, 1.87, 22.744], [-11.34, 4.568, 22.772], [-16.161, 4.594, 22.839], [-1.722, 4.601, 22.821], [-6.529, 4.586, 22.746], [-12.531, 3.213, 23.633], [-17.359, 3.249, 23.709], [-2.936, 3.224, 23.65], [-7.712, 3.217, 23.604], [-10.088, 0.481, 23.608], [-14.915, 0.503, 23.679], [-0.498, 0.531, 23.7], [-5.326, 0.507, 23.625]]}, "structure_relaxed_in_r2scan": {"lattice_angstrom": [[0.0, 5.45, 0.0], [-19.269, 0.0, 0.0], [-6.524, 1.388, 41.296]], "species": ["V", "V", "V", "V", "V", "V", "V", "V", "V", "V", "V", "V", "V", "V", "V", "V", "C", "C", "C", "C", "C", "C", "C", "C", "V", "V", "V", "V", "V", "V", "V", "V", "V", "V", "V", "V", "V", "V", "V", "V", "P", "P", "P", "Ga", "Ga", "Ga", "P", "P", "P", "P", "Ga", "Ga", "P", "P", "P", "P", "Ga", "Ga", "P", "Ga", "Ga", "Ga", "Ga", "Ga", "Ga", "Ga", "Ga", "P", "P", "P", "P", "P", "Ga", "P", "Ga", "P", "Ga", "P", "Ga", "P", "Ga", "P", "Ga", "P", "Ga", "P", "Ga", "P", "Ga", "P", "Ga", "P", "Ga", "P", "Ga", "P", "Ga", "P", "Ga", "P", "Ga", "P", "Ga", "P", "Ga", "P", "Ga", "P", "Ga", "P", "Ga", "P", "Ga", "P", "Ga", "P", "Ga", "P", "Ga", "P", "Ga", "P", "Ga", "P", "Ga", "P", "Ga", "P", "Ga", "P", "Ga", "P", "Ga", "P", "Ga", "P", "Ga", "P", "Ga", "P", "Ga", "P", "P", "P", "P", "P", "P", "Ga", "Ga", "Ga", "Ga", "Ga", "Ga", "Ga", "Ga", "Ga", "P", "Ga", "P", "P", "P", "P", "P", "P", "P", "P", "P", "V", "V", "V", "V", "V", "V", "V", "Ga", "V", "V", "V", "V", "V", "V", "V", "V", "C", "C", "C", "C", "C", "C", "C", "C", "V", "V", "V", "V", "V", "V", "V", "V", "V", "V", "V", "V", "V", "V", "V", "V", "C", "C", "C", "C", "C", "C", "C", "C", "V", "V", "V", "V", "V", "V", "V", "V", "V", "V", "V", "V", "V", "V", "V", "V", "C", "C", "C", "C", "C", "C", "C", "C", "V", "V", "V", "V", "V", "V", "V", "V", "V", "V", "V", "V", "V", "V", "V", "V", "C", "C", "C", "C", "C", "C", "C", "C", "V", "V", "V", "V", "V", "V", "V", "V", "V", "V", "V", "V", "V", "V", "V", "V", "C", "C", "C", "C", "C", "C", "C", "C"], "cartesian_positions_angstrom": [[-16.875, 3.271, -16.792], [-7.278, 0.545, -16.741], [-7.159, 3.248, -16.751], [-2.376, 3.226, -16.772], [-2.411, 0.487, -16.799], [-11.977, 3.367, -16.757], [-12.163, 0.652, -16.741], [-16.93, 0.533, -16.749], [-19.297, 4.651, -16.015], [-0.068, 1.93, -16.008], [-14.604, 2.002, -15.949], [-14.379, 4.692, -15.914], [-4.746, 4.604, -16.051], [-4.854, 1.841, -16.002], [-9.731, 1.91, -15.89], [-9.512, 4.696, -15.909], [-5.942, 3.282, -15.127], [-3.57, 0.448, -15.151], [-15.787, 3.468, -15.125], [-18.166, 0.517, -15.09], [-1.228, 3.343, -15.099], [-13.308, 0.728, -15.046], [-10.87, 3.453, -15.096], [-8.374, 0.662, -15.007], [-17.025, 1.999, -14.493], [-2.406, 1.861, -14.491], [-6.917, 4.86, -14.387], [-12.419, 2.421, -14.348], [-11.722, 5.153, -14.299], [-7.187, 2.08, -14.193], [-2.45, 4.59, -14.084], [-17.006, 4.706, -14.078], [-14.665, 0.522, -13.525], [-9.632, 3.216, -13.592], [-4.728, 0.661, -13.564], [-0.095, 0.621, -13.474], [-4.622, 3.237, -13.596], [-0.072, 3.182, -13.471], [-14.92, 3.063, -13.391], [-9.171, 5.665, -13.25], [-11.042, 1.546, -12.604], [-13.112, 4.282, -12.62], [-7.647, 3.809, -12.395], [-2.133, 2.025, -12.041], [-17.297, 2.08, -12.022], [-6.07, 2.014, -11.797], [-1.32, 4.575, -11.97], [-3.899, 4.656, -11.924], [-18.195, 4.607, -11.899], [-15.802, 4.598, -11.848], [-13.339, 1.849, -11.733], [-10.92, 4.365, -11.632], [-9.608, 1.512, -9.696], [-5.807, 1.307, -9.608], [-1.942, 1.434, -9.724], [-17.306, 1.499, -9.692], [-19.224, 5.539, -9.733], [-3.816, 5.46, -9.665], [-13.391, 1.225, -9.516], [-15.45, 5.514, -9.618], [-11.366, 5.413, -9.464], [-7.813, 5.666, -9.223], [-5.75, 2.742, -7.71], [-1.913, 2.767, -7.777], [-9.62, 2.64, -7.656], [-17.34, 2.793, -7.735], [-13.472, 2.732, -7.702], [0.003, 4.144, -7.786], [-3.842, 4.1, -7.743], [-15.4, 4.098, -7.73], [-7.709, 4.021, -7.631], [-11.515, 4.024, -7.614], [-11.562, -0.007, -5.754], [-13.485, 1.365, -5.775], [-7.684, 0.004, -5.745], [-9.622, 1.324, -5.728], [-3.831, 0.008, -5.792], [-5.759, 1.366, -5.786], [0.002, 0.011, -5.808], [-1.915, 1.393, -5.824], [-15.412, 0.01, -5.79], [-17.342, 1.384, -5.814], [-9.634, 2.725, -3.854], [-11.561, 4.088, -3.854], [-5.781, 2.725, -3.854], [-7.708, 4.088, -3.854], [-1.927, 2.725, -3.854], [-3.854, 4.088, -3.854], [-17.342, 2.725, -3.854], [0.0, 4.088, -3.854], [-13.488, 2.725, -3.854], [-15.415, 4.088, -3.854], [-7.708, 0.0, -1.927], [-9.634, 1.362, -1.927], [-3.854, 0.0, -1.927], [-5.781, 1.362, -1.927], [-19.269, 0.0, -1.927], [-1.927, 1.362, -1.927], [-15.415, 0.0, -1.927], [-17.342, 1.362, -1.927], [-11.561, 0.0, -1.927], [-13.488, 1.362, -1.927], [-5.781, 2.725, 0.0], [-7.708, 4.088, 0.0], [-1.927, 2.725, 0.0], [-3.854, 4.088, 0.0], [-17.342, 2.725, 0.0], [0.0, 4.088, 0.0], [-13.488, 2.725, 0.0], [-15.415, 4.088, 0.0], [-9.634, 2.725, 0.0], [-11.561, 4.088, 0.0], [-3.854, 0.0, 1.927], [-5.781, 1.362, 1.927], [-19.269, 0.0, 1.927], [-1.927, 1.362, 1.927], [-15.415, 0.0, 1.927], [-17.342, 1.362, 1.927], [-11.561, 0.0, 1.927], [-13.488, 1.362, 1.927], [-7.708, 0.0, 1.927], [-9.634, 1.362, 1.927], [-1.927, 2.725, 3.854], [-3.854, 4.088, 3.854], [-17.342, 2.725, 3.854], [0.0, 4.088, 3.854], [-13.488, 2.725, 3.854], [-15.415, 4.088, 3.854], [-9.634, 2.725, 3.854], [-11.561, 4.088, 3.854], [-5.781, 2.725, 3.854], [-7.708, 4.088, 3.854], [-0.006, -0.019, 5.836], [-1.934, 1.357, 5.918], [-15.399, 0.039, 5.737], [-17.34, 1.364, 5.847], [-11.522, 0.045, 5.75], [-13.458, 1.403, 5.813], [-7.7, 0.008, 5.706], [-9.601, 1.413, 5.8], [-3.862, -0.034, 5.802], [-5.77, 1.307, 5.665], [-7.59, 4.171, 7.621], [-15.402, 4.108, 7.624], [-4.003, 3.955, 7.669], [-11.484, 4.2, 7.717], [-0.003, 3.985, 7.778], [-9.546, 2.9, 7.678], [-13.448, 2.832, 7.733], [-5.911, 2.51, 7.651], [-2.058, 2.706, 7.95], [-17.311, 2.668, 7.863], [-6.858, 0.531, 9.04], [-11.174, 0.393, 9.386], [-15.301, 5.553, 9.431], [-4.596, 4.752, 9.784], [-8.952, 1.659, 9.621], [-18.746, 5.07, 9.743], [-13.292, 1.568, 9.728], [-17.123, 1.466, 9.971], [-2.719, 2.151, 10.322], [-1.596, 5.784, 10.766], [-6.174, 2.732, 10.933], [-15.278, 3.917, 11.183], [-7.5, 5.246, 11.258], [-10.818, 2.608, 11.396], [-11.955, 5.081, 11.501], [-8.514, 3.134, 11.688], [-4.066, 3.2, 11.913], [-9.637, 0.537, 11.765], [-13.163, 3.087, 11.757], [-3.908, 0.454, 11.952], [-14.101, 0.434, 11.882], [-18.645, 0.698, 11.972], [-18.868, 3.443, 11.99], [-16.36, 2.118, 12.445], [-1.655, 1.991, 12.6], [-16.588, 4.892, 12.821], [-6.708, 1.42, 12.832], [-6.152, 4.21, 12.937], [-1.821, 4.774, 12.848], [-11.774, 1.322, 13.166], [-10.904, 4.009, 13.292], [-15.202, 0.642, 13.495], [-2.868, 3.202, 13.567], [-5.172, 0.405, 13.529], [-7.684, 3.031, 13.544], [-17.411, 3.277, 13.594], [-0.53, 0.613, 13.624], [-12.68, 3.093, 13.669], [-10.074, 0.348, 13.696], [-8.533, 4.705, 14.252], [-9.167, 1.958, 14.354], [-13.692, 4.694, 14.334], [-14.059, 1.917, 14.425], [-4.126, 1.867, 14.428], [-3.971, 4.566, 14.499], [-18.625, 4.625, 14.479], [-18.587, 1.906, 14.478], [-16.208, 3.383, 15.231], [-16.279, 0.633, 15.21], [-1.701, 3.281, 15.254], [-1.715, 0.604, 15.251], [-6.576, 3.161, 15.262], [-6.356, 0.443, 15.238], [-11.207, 0.33, 15.376], [-11.605, 3.066, 15.386], [-10.146, 1.921, 16.116], [-15.06, 1.966, 16.134], [-0.495, 1.94, 16.138], [-5.267, 1.91, 16.097], [-12.665, 4.644, 16.106], [-17.422, 4.686, 16.129], [-2.867, 4.654, 16.148], [-7.702, 4.657, 16.072], [-8.94, 3.338, 16.933], [-13.812, 3.32, 17.01], [-18.562, 3.298, 17.022], [-4.089, 3.298, 16.995], [-8.917, 0.602, 16.961], [-13.829, 0.598, 16.967], [-18.618, 0.582, 17.034], [-4.102, 0.573, 17.003], [-11.351, 1.87, 17.772], [-16.183, 1.891, 17.776], [-1.693, 1.881, 17.775], [-6.499, 1.878, 17.726], [-11.4, 4.606, 17.766], [-16.232, 4.629, 17.772], [-1.719, 4.598, 17.781], [-6.528, 4.598, 17.723], [-12.602, 3.221, 18.63], [-17.389, 3.258, 18.665], [-2.92, 3.244, 18.643], [-7.753, 3.232, 18.576], [-10.123, 0.502, 18.6], [-14.981, 0.525, 18.632], [-0.513, 0.523, 18.669], [-5.312, 0.508, 18.617], [-8.91, 4.61, 19.48], [-13.753, 4.614, 19.518], [-18.557, 4.626, 19.556], [-4.086, 4.626, 19.522], [-8.979, 1.894, 19.49], [-13.814, 1.887, 19.535], [-18.614, 1.904, 19.549], [-4.156, 1.895, 19.511], [-11.396, 3.295, 20.255], [-16.208, 3.302, 20.302], [-1.756, 3.305, 20.289], [-6.57, 3.296, 20.224], [-11.322, 0.562, 20.249], [-16.148, 0.577, 20.287], [-1.691, 0.587, 20.297], [-6.509, 0.576, 20.239], [-10.152, 1.943, 21.122], [-14.991, 1.944, 21.188], [-0.529, 1.971, 21.187], [-5.343, 1.957, 21.13], [-12.565, 4.676, 21.143], [-17.368, 4.691, 21.193], [-2.921, 4.686, 21.171], [-7.735, 4.668, 21.116], [-8.917, 3.298, 21.99], [-13.736, 3.294, 22.032], [-18.565, 3.327, 22.067], [-4.12, 3.317, 22.02], [-8.967, 0.571, 21.998], [-13.789, 0.572, 22.043], [-18.604, 0.602, 22.064], [-4.161, 0.594, 22.034], [-11.323, 1.869, 22.763], [-16.157, 1.888, 22.855], [-1.715, 1.907, 22.826], [-6.52, 1.9, 22.754], [-11.374, 4.588, 22.767], [-16.181, 4.616, 22.829], [-1.751, 4.633, 22.818], [-6.562, 4.62, 22.754], [-12.548, 3.229, 23.654], [-17.368, 3.286, 23.714], [-2.958, 3.264, 23.666], [-7.74, 3.257, 23.629], [-10.131, 0.493, 23.615], [-14.944, 0.518, 23.699], [-0.535, 0.571, 23.708], [-5.372, 0.545, 23.654]]}}], "notes_on_the_results": {"notes": ["in cell 2 the two interfaces together are rich in the semiconductor's anions, as the search could choose among a face's endings and add atoms; a real contact with fewer to draw on could have another barrier", "the search could add or remove atoms at the chemical potentials given, as if from a reservoir, and the interface energy includes what that gained; had the two crystals been their only source, with pure elements left over, the same cells would give 2.11 J/m², or less if those elements reacted in turn"]}, "run_times": ["structure search with the learned potential PET-MAD, 5 runs (224 to 317 atoms): 1,389 to 2,038 s each on 16 vCPUs (AMD EPYC).", "r²SCAN relaxation in our DFT code, 2 runs (224 to 287 atoms): 654 to 2,147 s each on 60 vCPUs (Intel Xeon).", "r²SCAN single point in our DFT code (224 atoms): 813 s on 60 vCPUs (Intel Xeon).", "r²SCAN single point in our DFT code (287 atoms): 329 s on 60 vCPUs (AMD EPYC)."]}